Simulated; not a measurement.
{"formula": "Fe2GeP", "space_group": "P2_1/c", "property": "Bader charges", "method": {"name": "r²SCAN, with Bader's analysis of the density", "program": "our DFT code", "known_error": "In our tests on over 100 crystals, our DFT code's and VASP's mean charges of an element differed by 0.01 e in the median, and by about 0.3 e at most, in perchlorates, where our DFT code's match a calculation with all the electrons."}, "notes": ["Sites are numbered by element in the order of the structure's list, and are given only where an element's atoms differ by 0.05 e or more.", "A Bader charge is not an oxidation state: in a salt it's usually smaller, and in an alloy it also counts how the atoms share the space.", "Our own script averages the atoms' charges, and gives any maximum of the density on a bond between two like atoms of a non-metal or metalloid to those atoms.", "Electrons between the atoms, as in an electride, count as an atom's unless the density has a maximum there.", "The remaining notes are on the crystal's structure and ground state.", "r²SCAN puts the magnetic metals Cr, Fe and Co too low in energy beside many of their compounds, so one that has been made can seem unstable, most of all where that element is among its competing phases.", "r²SCAN can give a metal moments that are too large, or that the real one lacks, and can choose the wrong order."], "values": {"mean_charges_e": {"Fe": 0.28, "Ge": -0.04, "P": -0.52}, "charges_of_unlike_sites_e": {"Fe1": 0.25, "Fe2": 0.31}, "mean_basin_volumes_Å3": {"Fe": 10.4, "Ge": 15.3, "P": 13.7}}, "structure": {"cell": {"a": 6.512, "b": 5.935, "c": 5.161, "beta": 89.7}, "sites": [["Fe", "4e", 0.0949, 0.201, 0.0069], ["Fe", "4e", 0.3342, 0.7093, 0.4989], ["Ge", "4e", 0.3744, 0.099, 0.3033], ["P", "4e", 0.1113, 0.5516, 0.1907]], "relaxed_in": "r²SCAN", "starting_structure": "a guess, made by putting other elements into another crystal's structure, and relaxing or resizing it with learned potentials"}, "ground_state": {"method": "r²SCAN", "program": "our DFT code", "energy_above_hull_meV_per_atom": 83, "magnetic_order": "antiferromagnetic"}, "run_times": {"this_property": ["Our DFT code, r²SCAN single point with Bader charges (16 atoms, 420 k-points, spin-polarised): 2.9 min on 16 vCPUs (AMD EPYC)."]}}